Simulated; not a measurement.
{"formula": "K3Ba2US6", "space_group": "C2/m", "property": "refractive index and optical absorption", "method": {"name": "r²SCAN+rVV10 by independent particles, moved to HSE06's gap, without excitons, local fields, phonons or spin–orbit coupling", "program": "dft", "known_error": "We have no test on magnets, and in our tests on 54 other crystals with direct gaps over 1.2 eV, it missed the refractive index measured below the gap by 3% on average."}, "notes": ["In a magnet one shift for all transitions is crude, and those within an ion's own shell, which colour many such crystals, are missing. With uranium, spin–orbit coupling could lower the edge by anything from almost nothing to about 1.2 eV, and no value from this spectrum is corrected for that. If p, d or f levels of uranium form a band edge, spin–orbit coupling mixes them, which can brighten a weak or forbidden transition, though not one that parity forbids. r²SCAN+rVV10 misplaces the f levels of uranium, so the transitions from or to them are unreliable.", "Spin–orbit coupling, which is left out, splits a partly filled f shell, and may change the gap and this spectrum markedly.", "The onsets share the error of HSE06's gap. We have no test on such magnets, and in our tests on four magnetic dioxides of actinides HSE06 missed the measured gap by 0.3 eV on average.", "The remaining notes are on the crystal's structure and ground state.", "A partly filled 5f shell has several states in r²SCAN, and a calculation can end in one that is up to 0.1 eV per atom above the lowest, with another gap and another ranking of the magnetic orders.", "The ground state's moments on uranium are the spins alone, without the orbital moments that spin–orbit coupling brings. The real moments on uranium, and their order, may be quite different, or they may vanish.", "r²SCAN puts the filled 5f levels of uranium too high and the empty ones too low, so the real gap may be much wider than r²SCAN's.", "With spin–orbit coupling a gap in r²SCAN+rVV10 is usually too narrow, so it needn't be nearer the real one than the gap without.", "r²SCAN+rVV10 can choose the wrong magnetic order, or give one to a crystal that really has none."], "caution": "The crystal's structure or ground state is in some doubt; see the notes after the results.", "structure": {"cell": {"a": 7.605, "b": 13.149, "c": 7.623, "beta": 109.74}, "sites": [["K", "2a", 0, 0, 0], ["K", "4g", 0, 0.3306, 0], ["Ba", "4h", 0, 0.1663, 0.5], ["U", "2d", 0, 0.5, 0.5], ["S", "4i", 0.2856, 0, 0.7104], ["S", "8j", 0.2152, 0.3561, 0.714]], "relaxed_in": "r²SCAN+rVV10", "starting_structure": "a calculated one from the Alexandria database"}, "values": {"refractive_index_at_long_wavelengths": 2.05, "electronic_permittivity": 4.2, "refractive_index_at_589_nm": 2.14, "refractive_index_at_589_nm_by_polarisation": {"perpendicular to the ab plane": 2.08, "along b": 2.16, "along a": 2.17}, "birefringence_at_long_wavelengths": 0.07, "birefringence_at_589_nm": 0.084, "abbe_number": 14, "onset_of_direct_absorption_at_1_per_μm_eV": 3.31, "onset_above_band_gap_eV": 0.51, "onset_of_direct_absorption_at_10_per_μm_eV": 3.58, "direct_absorption_at_589_nm_per_μm": 0, "efficiency_of_an_ideal_solar_cell_0.5_μm_thick_by_direct_absorption_percent": 2.4}, "ground_state": {"method": "r²SCAN+rVV10", "program": "dft", "energy_above_hull_meV_per_atom": 0, "magnetic_order": "antiferromagnetic", "kind_of_order_is_decided_in_this_method": false}, "notes_on_the_results": {"notes": ["Every transition is moved up by 1.33 eV, which makes the least direct gap 2.80 eV, as in HSE06. That is also its band gap.", "The transition across r²SCAN+rVV10's least direct gap is forbidden or nearly so: its Kane energy 2|p|²/m is under 0.01 eV. The first transition at that point whose mean Kane energy is 1 eV or more lies 2.49 eV higher.", "Direct absorption that is under 1 per μm, but can still matter in a thick piece, begins at the least direct gap of 2.80 eV.", "The polarisations' onsets lie close together: their spread, from where one reaches 1 per μm to where all do, is 0.03 eV.", "Up to 10 eV, the mean ε₂, smoothed by 0.1 eV, has peaks of 2.8 at 4.0 eV, 4.5 at 5.6 eV, 4.2 at 6.4 eV and 5.6 at 9.4 eV.", "Sunlight (AM1.5G) offers 3.1 mA/cm² above the band gap of 2.80 eV, of which a film 500 nm thick on a mirror, with no reflection at its front, absorbs 1.1. With only the radiative loss of a perfect absorber with that gap, a film's efficiency would be 2.4%.", "The remaining notes are on the crystal's structure and ground state.", "The magnetic order is undecided, since the lowest states are too close to rank with confidence. The spins lie 7.6 Å or more apart and hardly couple, so they would be paramagnetic at all but the lowest temperatures."]}, "run_times": {"this_property": ["HSE06 single point with band energies, 2 runs (24 atoms, 12 k-points, bands at 3 k-points, spin-polarised): 5.8 to 6.2 min each on 32 vCPUs (Intel Xeon).", "PBEsol+U single point, 2 runs (24 atoms, 4 k-points, spin-polarised): 24 to 44 s each on 4 vCPUs (Intel Xeon).", "PBEsol+U search for the lowest filling of the orbitals (24 atoms, 4 k-points, spin-polarised, light settings): 39 s on 4 vCPUs (Intel Xeon).", "r²SCAN+rVV10 single point with independent-particle optics, 2 runs (24 atoms, 60 k-points, spin-polarised): 2.2 min (1 k-point for the optics, 82 empty bands) and 71 min (170 empty bands, k·p interpolation between the k-points) on 16 vCPUs (Intel Xeon).", "Together these used 26 vCPU-hours."]}}